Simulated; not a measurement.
{"formula": "Rb2CrCl5", "space_group": "P4/mmm", "property": "electric field gradients and quadrupole couplings", "method": {"name": "r²SCAN+U+rVV10 (U = 1 eV on Cr)", "program": "dft", "known_error": "In our tests on 74 crystals, none a known magnet or with a U, 83 quadrupole couplings lay typically 10% from the measured ones, but small ones can be far off, and in four salts with nearly degenerate d orbitals Fe's Mössbauer splittings were mostly 1.6 to 3 times too large."}, "notes": ["The gradients are for atoms at rest. Vzz is the tensor's principal value of largest size. A coupling is the size of eQVzz/h, for the isotope's tabulated quadrupole moment Q (Stone, IAEA, INDC(NDS)-0833, 2021). A site's number counts its element's sites in the structure's order.", "The gradients are those of the magnetic state, whose order, uneven filling of the orbitals or slight distortion can give a site a gradient or an asymmetry that the structure's symmetry forbids. Where it makes a site's atoms differ, the largest is given. An NQR line leaves out the hyperfine field of that order, which would split it.", "The remaining notes are on the crystal's structure and ground state.", "In our tests on five chlorides and bromides, the gap in r²SCAN with a U was up to 1.5 eV too narrow.", "r²SCAN+U+rVV10 can choose the wrong magnetic order, or give one to a crystal that really has none."], "caution": "Some of these results are doubtful; see the notes after them.", "structure": {"cell": {"a": 7.01, "c": 4.745}, "sites": [["Rb", "2e", 0, 0.5, 0.5], ["Cr", "1a", 0, 0, 0], ["Cl", "1b", 0, 0, 0.5], ["Cl", "4j", 0.2366, 0.2366, 0]], "relaxed_in": "r²SCAN+U+rVV10 (U = 1 eV on Cr)", "starting_structure": "a guess, made by putting other elements into a structure that a learned potential had relaxed, and scaling its cell"}, "values": {"sites": {"Rb": {"Vzz_1e21_V_per_m2": 2.47, "asymmetry": 0.91, "isotope": "87Rb", "quadrupole_coupling_size_MHz": 7.97, "highest_NQR_line_MHz": 4.5}, "Cr": {"Vzz_1e21_V_per_m2": 6.46, "asymmetry": 0.0, "isotope": "53Cr", "quadrupole_coupling_size_MHz": 23.4, "highest_NQR_line_MHz": 11.7}, "Cl1": {"Vzz_1e21_V_per_m2": 17.9, "asymmetry": 0.0, "Vzz_axis": "along c (towards a neighbouring Cr)", "isotope": "35Cl", "quadrupole_coupling_size_MHz": 35.4, "highest_NQR_line_MHz": 17.7}, "Cl2": {"Vzz_1e21_V_per_m2": 11.7, "asymmetry": 0.21, "Vzz_axis": "at right angles to c (towards a neighbouring Cr)", "isotope": "35Cl", "quadrupole_coupling_size_MHz": 23.2, "highest_NQR_line_MHz": 11.7}}}, "ground_state": {"method": "r²SCAN+U+rVV10", "program": "dft", "energy_above_hull_meV_per_atom": 36, "magnetic_order": "antiferromagnetic"}, "notes_on_the_results": {"notes": ["By Löwdin's projections, Cl1's p orbital along the axis of Vzz holds 1.66 electrons, and the two across it 1.94 each on average; Cl2's p orbital along the axis of Vzz holds 1.72 electrons, and the two across it 1.94 each on average. These counts move charge from anions to cations, so they compare only between sites with like neighbours, and to about 0.03 electron. In our tests such counts followed large changes of a gradient, but not always those of about 10%.", "Where the asymmetry is near 1, Vzz's sign and axis say little."]}, "run_times": {"this_property": ["r²SCAN+U+rVV10 single point with electric field gradients (16 atoms, 96 k-points, spin-polarised): 29 s on 16 vCPUs (Intel Xeon).", "r²SCAN+U+rVV10 single point (16 atoms, 96 k-points, spin-polarised): 30 s on 16 vCPUs (Intel Xeon).", "Together these used 16 vCPU-minutes."]}}